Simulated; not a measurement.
{"formula": "Cs2PaNpSe6", "space_group": "Fm-3m", "property": "Mössbauer parameters", "of": {"nucleus": "237Np"}, "method": {"name": "r²SCAN+rVV10", "program": "dft", "known_error": "In our tests its isomer shifts missed 6 measured ones by 6 mm/s on average, of a range of 92."}, "notes": ["The parameters are for atoms at rest. They are calculated with harder PAW data than usual. Velocities are for the γ ray of 59.54 keV. The coupling is eQVzz, for the ground level's tabulated quadrupole moment Q of +3886 mb (Stone, IAEA, INDC(NDS)-0833, 2021).", "The isomer shift is against NpAl₂, from the density at the nucleus by a straight line that is fitted to the measured shifts of 6 sites. So few sites, of which only one is in a metal, make the known error itself unsure. The one of Np(VI) was missed by 16 mm/s when it was left out of the fit. We haven't compared this nucleus's calculated couplings with measured ones.", "Spin–orbit coupling is left out, which can move the gradients at and beside Pa and Np. In our tests it moved some heavy elements' by next to nothing, and Bi's in Bi₂Se₃ by over half.", "The gradients are those of the magnetic state, whose order, uneven filling of the orbitals or slight distortion can give a site a gradient or an asymmetry that the structure's symmetry forbids.", "The remaining notes are on the crystal's structure and ground state.", "Few compounds of Pa have been made, so a missing competing phase is likelier than usual.", "A partly filled 5f shell has several states in r²SCAN, and a calculation can end in one that is up to 0.1 eV per atom above the lowest, with another gap and another ranking of the magnetic orders.", "The ground state's moments on neptunium are the spins alone, without the orbital moments that spin–orbit coupling brings. The real moments on neptunium, and their order, may be quite different, or they may vanish.", "r²SCAN puts the filled 5f levels of protactinium and neptunium too high and the empty ones too low, which can close a gap.", "r²SCAN+rVV10 can give a metal moments that are too large, or that the real one lacks, and can choose the wrong order."], "caution": "The crystal's structure or ground state is in some doubt; see the notes after the results.", "structure": {"cell": {"a": 11.005}, "sites": [["Cs", "8c", 0.25, 0.25, 0.25], ["Pa", "4a", 0, 0, 0], ["Np", "4b", 0.5, 0.5, 0.5], ["Se", "24e", 0.2486, 0, 0]], "relaxed_in": "r²SCAN+rVV10", "starting_structure": "a calculated one from the Alexandria database"}, "values": {"sites": {"Np": {"isomer_shift_mm_per_s": -3, "quadrupole_coupling_mm_per_s": null}}}, "ground_state": {"method": "r²SCAN+rVV10", "program": "dft", "energy_above_hull_meV_per_atom": 46, "magnetic_order": "antiferromagnetic", "kind_of_order_is_decided_in_this_method": false}, "notes_on_the_results": {"notes": ["At Np the calculation gives a quadrupole coupling eQVzz of −1.22 mm/s, from Vzz = −0.62 along ⟨111⟩ and η = 0, with Vzz in 10²¹ V/m².", "No quadrupole coupling is given as a value, since the f shell may be partly filled, and this calculation can't be relied on for which of its orbitals are filled.", "No hyperfine field is given, since at Np it usually comes mostly from the 5f electrons' orbital moment, which needs spin–orbit coupling.", "The structure's symmetry would allow no gradient at Np, but the magnetic order, or a distortion too slight to be shown, breaks that symmetry.", "The remaining notes are on the crystal's structure and ground state.", "Its orders lie further apart than couplings of spins could put them, mostly by their fillings of the 5f orbitals, so the order is in doubt."]}, "run_times": {"this_property": ["r²SCAN+rVV10 single point with electric field gradients, 2 runs (20 atoms, spin-polarised, 800 eV cutoff): 5.9 min (256 k-points) and 6.4 min (196 k-points) on 32 vCPUs (Intel Xeon)."]}}